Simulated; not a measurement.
{"formula": "NiPt2Zn", "space_group": "Cmmm", "property": "plasma frequency and Fermi velocity", "method": {"name": "r²SCAN", "program": "The DFT code and BoltzTraP2 26.3.1", "known_error": "In our tests on 28 metals, its plasma frequencies missed the measured ones by 13% in the median and were mostly too high, most of all in the magnets Fe and FeSn, at 1.7 and 2.6 times the measured."}, "notes": ["BoltzTraP2 interpolated the bands from 595 irreducible k-points. The sums over the Fermi surface are at 300 K, without spin–orbit coupling. The plasma frequency is Drude's, unscreened. All electrons are taken to have one mean free path λ, which isn't calculated. Correlations that make electrons heavier are left out.", "These are the figures of the magnetic order that is given, and can change much with that order.", "The remaining notes are on the crystal's structure and ground state.", "r²SCAN can give a metal moments that are too large, or that the real one lacks, and can choose the wrong order."], "caution": "The crystal's structure or ground state is in some doubt; see the notes after the results.", "values": {"plasma_frequency_eV": 6.03, "rms_fermi_velocity_1e5_m_per_s": 5.85, "resistivity_times_mean_free_path_1e-16_ohm_m2": 8.75, "lowest_plasma_frequency_eV": 5.42, "highest_plasma_frequency_eV": 6.31, "resistivity_times_mean_free_path_along_best_axis_1e-16_ohm_m2": 7.85, "resistivity_times_mean_free_path_along_worst_axis_1e-16_ohm_m2": 9.65, "spin_polarisation_of_current_percent": 19}, "structure": {"cell": {"a": 5.559, "b": 7.02, "c": 2.787}, "sites": [["Ni", "2a", 0, 0, 0], ["Pt", "4f", 0.25, 0.25, 0.5], ["Zn", "2b", 0.5, 0, 0]], "relaxed_in": "r²SCAN", "starting_structure": "a calculated one from the Alexandria database"}, "ground_state": {"method": "r²SCAN", "program": "dft", "energy_above_hull_meV_per_atom": 6, "magnetic_order": "ferromagnetic", "kind_of_order_is_decided_in_this_method": false}, "notes_on_the_results": {"notes": ["The plasma frequency is 6.31 eV along b, 6.30 along c and 5.42 along a, with a root mean square of 6.03.", "The resistivity times λ is 7.85 × 10⁻¹⁶ Ω m² along c, 8.93 along b and 9.65 along a, with a harmonic mean of 8.75.", "The mean plasma frequency is 4.65 eV for the majority spin and 3.83 eV for the minority spin, which add in squares. In these sums the two spins have 0.16 and 0.39 states per eV and atom, with root-mean-square velocities of 8.38 and 4.42 × 10⁵ m/s. With one relaxation time, the current's spin polarisation is 19%, in favour of the majority spin.", "The remaining notes are on the crystal's structure and ground state.", "The magnetic order is undecided, since the lowest states are too close to rank with confidence."]}, "run_times": {"this_property": ["r²SCAN single point with band energies, 3 runs (4 atoms, 4,000 k-points, spin-polarised): from 17 s (bands at 320 k-points) to 20 s (bands at 595 k-points) on 16 vCPUs (AMD EPYC), summing to 57 s.", "BoltzTraP2, band interpolation and Boltzmann transport, 2 runs (4 atoms, 12 bands): 19 s (250 irreducible k-points) and 28 s (595 irreducible k-points) on 4 vCPUs (AMD EPYC).", "Together these used 18 vCPU-minutes."]}}